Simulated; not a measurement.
{"formula": "Cs2SrYbSb2", "space_group": "P-4m2", "property": "orbital make-up of the electronic states", "method": {"name": "r²SCAN+rVV10, with Löwdin's projections of the states", "program": "our DFT code", "known_error": "In our tests on 61 crystals, our DFT code and VASP agreed within 0.05 eV on a centre and 1 point on a share nine times in ten, but another choice of orbitals often changes a share by 10 to 60% of itself, and typically moves a centre by 0.1 eV, or by 0.3 for an early metal's d and 0.7 for a metal's p."}, "notes": ["Our DFT code projects the states on free atoms' orbitals, made orthogonal by Löwdin's method, and our own script averages over energy, so counts and shares are approximate.", "A shell's centre is the mean energy of the middle 80% of its filled states, over all its element's atoms, and its marks are the means around their 10% and 90% points. Its count includes its share of the bonds, so a formally empty shell has one too.", "Energies are from the valence-band top, and states are counted down to −12 eV, or −17 for Cs 5p, Yb 5d, Sb 5s and Sb 5p. A shell may have gaps between its marks, so its centre is a mean and needn't be a level. Weight in a distant band can pull a mark far out, and the centre too.", "The shares of the highest filled and the lowest empty state are means over any states that are degenerate with them. Those within 0.3 eV can differ, since a flatter band nearby can outweigh that state.", "The empty d shell of Sr is projected on for the shares, and not for the counts.", "The empty d shell of Cs isn't projected on, so the other atoms' shares take in part of that weight.", "The d shells of Sr and Yb are wide enough to take in part of the neighbours' states, so their weight in the filled states can be too high.", "These states are calculated without spin–orbit coupling, which would split Cs 5p, Sb 5p and Yb 4f, and could mix or swap the make-up of the band edges.", "The remaining notes are on the crystal's structure and ground state.", "r²SCAN binds trivalent Yb too weakly, by about 0.6 eV for each Yb atom beyond its usual error, and divalent YbCl₂ by 0.4, in our tests against measurement.", "r²SCAN puts ytterbium's filled 4f states too high, so the real gap may be much wider than r²SCAN's.", "With spin–orbit coupling a gap in r²SCAN+rVV10 is usually too narrow, so it needn't be nearer the real one than the gap without."], "caution": "Some of these results are doubtful; see the notes after them.", "values": {"filled_shells": {"Cs 5p": {"electrons_per_atom": 5.9, "centre_eV": -10.74, "lower_mark_eV": -11.0, "upper_mark_eV": -10.6}, "Yb 5d": {"electrons_per_atom": 1.4, "centre_eV": null, "lower_mark_eV": null, "upper_mark_eV": -1.8}, "Yb 4f": {"electrons_per_atom": 13.9, "centre_eV": -0.03, "lower_mark_eV": -0.1, "upper_mark_eV": 0.0}, "Sb 5s": {"electrons_per_atom": 1.6, "centre_eV": -8.97, "lower_mark_eV": -9.3, "upper_mark_eV": -8.8}, "Sb 5p": {"electrons_per_atom": 4.5, "centre_eV": -2.1, "lower_mark_eV": -3.0, "upper_mark_eV": -1.8}}, "shares_within_0.3_eV_of_the_valence_band_top_percent": {"Yb 4f": 99}, "shares_within_0.3_eV_of_the_conduction_band_bottom_percent": {"Yb 5d": 23, "Sr 4d": 15, "Sb 5s": 5, "Yb 4f": 4, "Sb 5p": 2, "the rest": 52}, "shares_of_the_highest_filled_state_percent": {"Yb 4f": 98, "Sb 5p": 1}, "shares_of_the_lowest_empty_state_percent": {"Yb 5d": 18, "Yb 4f": 14, "Sb 5s": 9, "Sr 4d": 8, "the rest": 52}}, "structure": {"cell": {"a": 5.506, "c": 8.797}, "sites": [["Cs", "2g", 0, 0.5, 0.3676], ["Sr", "1a", 0, 0, 0], ["Yb", "1b", 0.5, 0.5, 0], ["Sb", "2g", 0, 0.5, 0.8075]], "relaxed_in": "r²SCAN+rVV10", "starting_structure": "a calculated one from the Open Quantum Materials Database"}, "ground_state": {"method": "r²SCAN+rVV10", "program": "our DFT code", "energy_above_hull_meV_per_atom": 18, "magnetic_order": "none"}, "notes_on_the_results": {"notes": ["Part of Yb 5d lies far down, among the s bands, which pull its lower mark down to −9.3 eV, and can pull its centre too, which comes out at −3.64 eV, so neither is given as a value.", "The highest energy at which Cs 5p holds most of the states is −10.58 eV, and the next band begins 1.15 eV above that.", "The rest of the states lies in shells that aren't named, such as most elements' outer s, or in no orbital, as between the atoms. At the conduction-band bottom it is so large that the named shells are a poor description. Most metals' empty p shells aren't projected on, so their neighbours' counts and shares take in part of that weight.", "The remaining notes are on the crystal's structure and ground state.", "Spin–orbit coupling takes the ground state's density of states at the Fermi level from 0.00 to 2.12 per eV per atom."]}, "run_times": {"this_property": ["Our DFT code, r²SCAN+rVV10 single point with density of states, 2 runs (6 atoms, 144 k-points, 700-point k-mesh for the density of states): 36 to 37 s each on 16 vCPUs (Intel Xeon).", "Of these, the runs added for the analysis of the shells (methods run: r²SCAN+rVV10) used 9.9 vCPU-minutes.", "Of these, the runs added for the analysis of the band edges (methods run: r²SCAN+rVV10) used 9.6 vCPU-minutes.", "A calculation may also rest on runs that weren't added for it."]}}